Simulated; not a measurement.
{"formula": "C18H12Br2S4", "space_group": "P2_1/c", "property": "effective masses", "method": {"name": "r²SCAN+rVV10 without spin–orbit coupling or phonons, as the bare bands' conductivity masses, averaged over each edge's carriers at 300 K", "program": "The DFT code and BoltzTraP2 26.3.1", "known_error": "We have no test on crystals of molecules, whose masses depend strongly on the functional, and whose real carriers often hop as small polarons."}, "notes": ["A carrier's mass is the harmonic mean over directions.", "The distance to the next band is the least at one k-point, among the states within 0.1 eV of the edge.", "Values are capped at 50 mₑ. A heavier mass is only rough, and the interpolation's noise can make it far too light.", "Coordinates of k are in the reciprocal axes of the conventional cell."], "caution": "The crystal's structure or ground state is in some doubt; see the notes after the results.", "structure": {"cell": {"a": 7.017, "b": 10.275, "c": 13.036, "beta": 107.88}, "sites": [["C", "4e", 0.0381, 0.0548, 0.4785], ["C", "4e", 0.0614, 0.2401, 0.3803], ["C", "4e", 0.0632, 0.6432, 0.099], ["C", "4e", 0.2603, 0.2278, 0.4415], ["C", "4e", 0.2654, 0.5905, 0.5294], ["C", "4e", 0.3083, 0.7415, 0.3832], ["C", "4e", 0.3618, 0.544, 0.6299], ["C", "4e", 0.3848, 0.6773, 0.4909], ["C", "4e", 0.4263, 0.194, 0.936], ["H", "4e", 0.0083, 0.1807, 0.8239], ["H", "4e", 0.1134, 0.5655, 0.4835], ["H", "4e", 0.1771, 0.6894, 0.3335], ["H", "4e", 0.2235, 0.6391, 0.138], ["H", "4e", 0.2639, 0.6575, 0.8903], ["H", "4e", 0.4207, 0.743, 0.3407], ["S", "4e", 0.2905, 0.0931, 0.5253], ["S", "4e", 0.3994, 0.1035, 0.8196], ["Br", "4e", 0.2588, 0.0675, 0.2136]], "relaxed_in": "r²SCAN+rVV10", "starting_structure": "a measured one from the Crystallography Open Database"}, "values": {"electron_mass_mₑ": 2.4, "electron_masses_by_direction_mₑ": {"along a": 1.5, "along b": 2.3, "normal to the ab plane": 6.0}, "electron_density_of_states_mass_mₑ": 2.3, "effective_density_of_conduction_states_at_300_K_per_cm3": 8.5e+19, "conduction_bottom_at": "zone-boundary point k = (0.5, 0, 0)", "distance_to_the_next_conduction_band_eV": 0.0, "hole_mass_mₑ": 2.7, "hole_masses_by_direction_mₑ": {"along a": 1.6, "along b": 2.0, "normal to the ab plane": "over 50"}, "hole_density_of_states_mass_mₑ": 4.3, "effective_density_of_valence_states_at_300_K_per_cm3": 2.2e+20, "valence_top_at": "Γ", "distance_to_the_next_valence_band_eV": 0.0}, "ground_state": {"method": "r²SCAN+rVV10", "program": "dft", "energy_above_hull_meV_per_atom": 194, "magnetic_order": "none"}, "notes_on_the_results": {"notes": ["Holes, whose edge lies at Γ: 1.65 mₑ along a, 2.04 along b and 170 normal to the ab plane, with a harmonic mean of 2.72. Their density-of-states mass, with all bands and valleys, is 4.31 mₑ. At the edge's own wavevector, the next band lies 0.02 eV lower. Among the states within 0.1 eV of the edge, that vertical distance falls to zero.", "The remaining notes are on the crystal's structure and ground state.", "Its volume ends 5% smaller than in the measured structure from which it began. The calculation leaves out thermal and zero-point expansion.", "In our tests on crystals of molecules, so narrow a gap in r²SCAN+rVV10 was typically 25 to 40% narrower than HSE06's, which may itself be too narrow."]}, "run_times": {"this_property": ["r²SCAN+rVV10 single point with band energies, 5 runs (72 atoms, 16 k-points): from 29 s (bands at 22 k-points) to 3.3 min (bands at 320 k-points) on 16 vCPUs, summing to 7.2 min.", "BoltzTraP2, band interpolation and Boltzmann transport (72 atoms, 4 bands, 401 irreducible k-points): 2 s on 4 vCPUs (AMD EPYC).", "Together these used 1.9 vCPU-hours."]}}